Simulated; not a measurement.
{"series": "HfO2 with n Sn on cation sites and 2 uncompensated anion vacancies, in a cell of 32 formula units, stress-free", "what_changes": "the number n", "about": "These values are gathered from the members' own records, and the series may have further members that aren't given here. A pair of members is compared in the methods that have both. The methods disagree on it if two put it in opposite orders, each by more than any stated margin, and it's otherwise too close to tell if one is within that margin. Signs are counted likewise. A percentage is null where the mean size is within the margin. Agreement between methods doesn't show that they're right.", "quantities": [{"quantity": "the monoclinic (P2₁/c) phase's energy over the polar phase's, in meV per formula unit", "methods_and_checks": ["DFT, from structures that the learned potential PET-MAD proposed. Each semilocal functional has its own relaxations, and any other method is a single point on those of r²SCAN+rVV10. The nearest checks against measurements follow, for r²SCAN+rVV10. The tetragonal phase's energy over the monoclinic's at 0 K, against the heats of that change in hot HfO2 and ZrO2: 28% too high on 2 values (mark 30%); the change is 98% off. This missed our marks. Whether the dopants with which one lab found a high remanent polarisation (Y, La, Sr, Ba, Nd, Sm and Er) favour polar over monoclinic HfO2, at 6.25%, more than those with a low one (Al, Ga, In, Mg, Co and Ni): 42 of 42 pairs go the right way. This met our marks. The order within either group wasn't tested. Which way HfO2's phases move with more Y, Sr, Ba, Mg or Ce, against experiment: 5 of 6 go the right way. This met our marks. The wrong one is Mg's."], "members": [{"member": "n = 0 (Hf32O62)", "r²SCAN+rVV10": -35.2, "r²SCAN": -52.7, "PBEsol": -51.3, "LDA": -41.5, "HSE06": -60.4}, {"member": "n = 1 (Hf31SnO62)", "r²SCAN+rVV10": -48.3, "r²SCAN": -65.2, "PBEsol": -63.4, "LDA": -52.9, "HSE06": -73.1}, {"member": "n = 2 (Hf30Sn2O62)", "r²SCAN+rVV10": -26.8, "r²SCAN": -40.7, "PBEsol": -40.0, "LDA": -31.1, "HSE06": -47.0}], "agreement": {"margin": 2.0, "all methods": {"on_each_member's_sign": {"agree": 3, "disagree": 0}, "on_each_pair's_order": {"agree": 3, "disagree": 0}}, "r²SCAN against r²SCAN+rVV10": {"on_each_member's_sign": {"agree": 3, "disagree": 0}, "on_each_pair's_order": {"agree": 3, "disagree": 0}, "mean_difference": -16.1, "mean_absolute_difference_as_percent_of_the_mean_size": 43.8, "mean_absolute_difference_in_changes_between_members_as_percent_of_their_mean_size": 16.7}, "PBEsol against r²SCAN+rVV10": {"on_each_member's_sign": {"agree": 3, "disagree": 0}, "on_each_pair's_order": {"agree": 3, "disagree": 0}, "mean_difference": -14.8, "mean_absolute_difference_as_percent_of_the_mean_size": 40.3, "mean_absolute_difference_in_changes_between_members_as_percent_of_their_mean_size": 13.5}, "LDA against r²SCAN+rVV10": {"on_each_member's_sign": {"agree": 3, "disagree": 0}, "on_each_pair's_order": {"agree": 3, "disagree": 0}, "mean_difference": -5.07, "mean_absolute_difference_as_percent_of_the_mean_size": 13.8, "mean_absolute_difference_in_changes_between_members_as_percent_of_their_mean_size": 9.3}, "HSE06 against r²SCAN+rVV10": {"on_each_member's_sign": {"agree": 3, "disagree": 0}, "on_each_pair's_order": {"agree": 3, "disagree": 0}, "mean_difference": -23.4, "mean_absolute_difference_as_percent_of_the_mean_size": 63.6, "mean_absolute_difference_in_changes_between_members_as_percent_of_their_mean_size": 23.3}}}, {"quantity": "the tetragonal (P4₂/nmc) phase's energy over the polar phase's, in meV per formula unit", "methods_and_checks": ["DFT, from structures that the learned potential PET-MAD proposed. Each semilocal functional has its own relaxations, and any other method is a single point on those of r²SCAN+rVV10. The nearest checks against measurements follow, for r²SCAN+rVV10. The tetragonal phase's energy over the monoclinic's at 0 K, against the heats of that change in hot HfO2 and ZrO2: 28% too high on 2 values (mark 30%); the change is 98% off. This missed our marks. Whether the dopants with which one lab found a high remanent polarisation (Y, La, Sr, Ba, Nd, Sm and Er) favour polar over monoclinic HfO2, at 6.25%, more than those with a low one (Al, Ga, In, Mg, Co and Ni): 42 of 42 pairs go the right way. This met our marks. The order within either group wasn't tested. Which way HfO2's phases move with more Y, Sr, Ba, Mg or Ce, against experiment: 5 of 6 go the right way. This met our marks. The wrong one is Mg's."], "members": [{"member": "n = 0 (Hf32O62)", "r²SCAN+rVV10": 73.6, "r²SCAN": 75.1, "PBEsol": 69.4, "LDA": 61.9, "HSE06": 69.3}, {"member": "n = 1 (Hf31SnO62)", "note": "Its own record lists a doubt. Of the Hf and Zr that could have eight bonds in the tetragonal cell, fewer keep them in r²SCAN (39%) and PBEsol (39%) than in r²SCAN+rVV10 (90%). So that cell has distorted there, and part of the difference between the functionals is one of structure.", "r²SCAN+rVV10": 46.5, "PBEsol": 37.2, "LDA": 36.9, "HSE06": 42.4}, {"member": "n = 2 (Hf30Sn2O62)", "r²SCAN+rVV10": 47.9, "r²SCAN": 47.2, "PBEsol": 44.1, "LDA": 40.1, "HSE06": 41.6}]}, {"quantity": "the polar phase's gap, in eV", "methods_and_checks": ["DFT, from structures that the learned potential PET-MAD proposed. Each semilocal functional has its own relaxations, and any other method is a single point on those of r²SCAN+rVV10. The gap counts a defect's level. The nearest checks against measurements follow. The HSE06 gap, against a film of Hf0.5Zr0.5O2: 6% too high on 1 value (mark 10%). This met our marks."], "members": [{"member": "n = 0 (Hf32O62)", "r²SCAN+rVV10": 1.6, "r²SCAN": 1.58, "PBEsol": 1.3, "LDA": 1.28, "HSE06": 2.17}, {"member": "n = 1 (Hf31SnO62)", "r²SCAN+rVV10": 1.97, "r²SCAN": 1.95, "PBEsol": 1.62, "LDA": 1.61, "HSE06": 2.52}, {"member": "n = 2 (Hf30Sn2O62)", "r²SCAN+rVV10": 2.97, "r²SCAN": 2.97, "PBEsol": 2.52, "LDA": 2.52, "HSE06": 3.62}], "agreement": {"margin": 0.03, "all methods": {"on_each_member's_sign": {"agree": 3, "disagree": 0}, "on_each_pair's_order": {"agree": 3, "disagree": 0}}, "r²SCAN against r²SCAN+rVV10": {"on_each_member's_sign": {"agree": 3, "disagree": 0}, "on_each_pair's_order": {"agree": 3, "disagree": 0}, "mean_difference": -0.0133, "mean_absolute_difference_as_percent_of_the_mean_size": 0.6, "mean_absolute_difference_in_changes_between_members_as_percent_of_their_mean_size": 1.5}, "PBEsol against r²SCAN+rVV10": {"on_each_member's_sign": {"agree": 3, "disagree": 0}, "on_each_pair's_order": {"agree": 3, "disagree": 0}, "mean_difference": -0.367, "mean_absolute_difference_as_percent_of_the_mean_size": 16.8, "mean_absolute_difference_in_changes_between_members_as_percent_of_their_mean_size": 10.9}, "LDA against r²SCAN+rVV10": {"on_each_member's_sign": {"agree": 3, "disagree": 0}, "on_each_pair's_order": {"agree": 3, "disagree": 0}, "mean_difference": -0.377, "mean_absolute_difference_as_percent_of_the_mean_size": 17.3, "mean_absolute_difference_in_changes_between_members_as_percent_of_their_mean_size": 9.5}, "HSE06 against r²SCAN+rVV10": {"on_each_member's_sign": {"agree": 3, "disagree": 0}, "on_each_pair's_order": {"agree": 3, "disagree": 0}, "mean_difference": 0.59, "mean_absolute_difference_as_percent_of_the_mean_size": 27.1, "mean_absolute_difference_in_changes_between_members_as_percent_of_their_mean_size": 7.3}}}, {"quantity": "the barrier to uniform reversal by the tetragonal structure, in meV per formula unit", "methods_and_checks": ["DFT, from structures that the learned potential PET-MAD proposed. Each semilocal functional has its own relaxations, and any other method is a single point on those of r²SCAN+rVV10. A barrier is its top over the starting state, so it leaves out the larger climb from any lower structure on the way. Barriers have no measured values. The nearest checks against measurements follow, for r²SCAN+rVV10. The steepest slope of a uniform reversal's energy against its polarisation, on the route where it's least, against the coercive fields along c of (111) HfO2 films with Ce, Y or Zr: 7.7 times as large on 5 values (mark 50%). This missed our marks. Films switch by nuclei and moving walls."], "members": [{"member": "n = 0 (Hf32O62)", "r²SCAN+rVV10": 80.4, "r²SCAN": 79.1, "PBEsol": 76.1, "LDA": 75.4, "HSE06": 74.2}, {"member": "n = 1 (Hf31SnO62)", "note": "Its own record lists a doubt. In r²SCAN the band by the tetragonal structure settled on another way than in r²SCAN+rVV10, so its top (61.3 meV per formula unit) isn't counted as this route's barrier.", "r²SCAN+rVV10": 52.9, "PBEsol": 49.1, "LDA": 48.3, "HSE06": 47.7}, {"member": "n = 2 (Hf30Sn2O62)", "r²SCAN+rVV10": 80.7, "r²SCAN": 76.7, "PBEsol": 75.6, "LDA": 78.7, "HSE06": 72.7}], "agreement": {"margin": 2.0, "all methods": {"on_each_member's_sign": {"agree": 3, "disagree": 0}, "on_each_pair's_order": {"agree": 2, "disagree": 1}}, "PBEsol against r²SCAN+rVV10": {"on_each_member's_sign": {"agree": 3, "disagree": 0}, "on_each_pair's_order": {"agree": 2, "disagree": 0, "too_close_to_tell": 1}, "mean_difference": -4.4, "mean_absolute_difference_as_percent_of_the_mean_size": 6.2, "mean_absolute_difference_in_changes_between_members_as_percent_of_their_mean_size": 4.7}, "LDA against r²SCAN+rVV10": {"on_each_member's_sign": {"agree": 3, "disagree": 0}, "on_each_pair's_order": {"agree": 2, "disagree": 0, "too_close_to_tell": 1}, "mean_difference": -3.87, "mean_absolute_difference_as_percent_of_the_mean_size": 5.4, "mean_absolute_difference_in_changes_between_members_as_percent_of_their_mean_size": 10.8}, "HSE06 against r²SCAN+rVV10": {"on_each_member's_sign": {"agree": 3, "disagree": 0}, "on_each_pair's_order": {"agree": 2, "disagree": 0, "too_close_to_tell": 1}, "mean_difference": -6.47, "mean_absolute_difference_as_percent_of_the_mean_size": 9.1, "mean_absolute_difference_in_changes_between_members_as_percent_of_their_mean_size": 10.1}, "r²SCAN against r²SCAN+rVV10": {"on_each_member's_sign": {"agree": 2, "disagree": 0}, "on_each_pair's_order": {"agree": 0, "disagree": 0, "too_close_to_tell": 1}, "mean_difference": -2.65, "mean_absolute_difference_as_percent_of_the_mean_size": 3.3, "mean_absolute_difference_in_changes_between_members_as_percent_of_their_mean_size": null}}}, {"quantity": "the barrier to uniform reversal across the cation planes, in meV per formula unit", "methods_and_checks": ["DFT, from structures that the learned potential PET-MAD proposed. Each semilocal functional has its own relaxations, and any other method is a single point on those of r²SCAN+rVV10. A barrier is its top over the starting state, so it leaves out the larger climb from any lower structure on the way. Barriers have no measured values. The nearest checks against measurements follow, for r²SCAN+rVV10. The steepest slope of a uniform reversal's energy against its polarisation, on the route where it's least, against the coercive fields along c of (111) HfO2 films with Ce, Y or Zr: 7.7 times as large on 5 values (mark 50%). This missed our marks. Films switch by nuclei and moving walls."], "members": [{"member": "n = 0 (Hf32O62)", "r²SCAN+rVV10": 146.4, "r²SCAN": 163.2, "PBEsol": 146.9, "LDA": 137.1, "HSE06": 181.4}, {"member": "n = 1 (Hf31SnO62)", "r²SCAN+rVV10": 170.8, "r²SCAN": 183.5, "PBEsol": 168.2, "LDA": 164.5, "HSE06": 197.9}, {"member": "n = 2 (Hf30Sn2O62)", "r²SCAN+rVV10": 143.8, "r²SCAN": 156.5, "PBEsol": 142.5, "LDA": 137.6, "HSE06": 171.9}], "agreement": {"margin": 2.0, "all methods": {"on_each_member's_sign": {"agree": 3, "disagree": 0}, "on_each_pair's_order": {"agree": 2, "disagree": 0, "too_close_to_tell": 1}}, "r²SCAN against r²SCAN+rVV10": {"on_each_member's_sign": {"agree": 3, "disagree": 0}, "on_each_pair's_order": {"agree": 3, "disagree": 0}, "mean_difference": 14.1, "mean_absolute_difference_as_percent_of_the_mean_size": 9.2, "mean_absolute_difference_in_changes_between_members_as_percent_of_their_mean_size": 15.2}, "PBEsol against r²SCAN+rVV10": {"on_each_member's_sign": {"agree": 3, "disagree": 0}, "on_each_pair's_order": {"agree": 3, "disagree": 0}, "mean_difference": -1.13, "mean_absolute_difference_as_percent_of_the_mean_size": 1.0, "mean_absolute_difference_in_changes_between_members_as_percent_of_their_mean_size": 11.5}, "LDA against r²SCAN+rVV10": {"on_each_member's_sign": {"agree": 3, "disagree": 0}, "on_each_pair's_order": {"agree": 2, "disagree": 0, "too_close_to_tell": 1}, "mean_difference": -7.27, "mean_absolute_difference_as_percent_of_the_mean_size": 4.7, "mean_absolute_difference_in_changes_between_members_as_percent_of_their_mean_size": 11.5}, "HSE06 against r²SCAN+rVV10": {"on_each_member's_sign": {"agree": 3, "disagree": 0}, "on_each_pair's_order": {"agree": 3, "disagree": 0}, "mean_difference": 30.1, "mean_absolute_difference_as_percent_of_the_mean_size": 19.6, "mean_absolute_difference_in_changes_between_members_as_percent_of_their_mean_size": 29.3}}}, {"quantity": "the barrier on the lowest free path found, in meV per formula unit", "methods_and_checks": ["DFT, from structures that the learned potential PET-MAD proposed. Each semilocal functional has its own relaxations, and any other method is a single point on those of r²SCAN+rVV10. A barrier is its top over the starting state, so it leaves out the larger climb from any lower structure on the way. On a free path the rows of atoms needn't reverse in step, so its barrier depends on the cell's size. The main method is r²SCAN+rVV10. The other methods have only the saddle that is highest in the main one. Barriers have no measured values. The nearest checks against measurements follow, for r²SCAN+rVV10. The steepest slope of a uniform reversal's energy against its polarisation, on the route where it's least, against the coercive fields along c of (111) HfO2 films with Ce, Y or Zr: 7.7 times as large on 5 values (mark 50%). This missed our marks. Films switch by nuclei and moving walls."], "members": [{"member": "n = 0 (Hf32O62)", "note": "Its own record lists a doubt. ", "r²SCAN": 64.8, "PBEsol": 58.4, "LDA": 57.5, "HSE06": 70.6}, {"member": "n = 1 (Hf31SnO62)", "note": "No value, for a reason that its own record gives."}, {"member": "n = 2 (Hf30Sn2O62)", "r²SCAN+rVV10": 36.6, "r²SCAN": 42.6, "PBEsol": 36.1, "LDA": 33.5, "HSE06": 48.7}]}, {"quantity": "the polarisation that reverses by the tetragonal structure, in μC/cm²", "methods_and_checks": ["DFT, from structures that the learned potential PET-MAD proposed. Each semilocal functional has its own relaxations, and any other method is a single point on those of r²SCAN+rVV10. The nearest checks against measurements follow, for r²SCAN+rVV10. The polarisation by the tetragonal route, against spontaneous ones inferred from Y-doped HfO2 films: 12% off on 3 values (mark 20%). This met our marks. That polarisation, against √3 times the remanent one of (111) HfO2 films with Ce, Y or Zr: 2.1 times as large on 5 values (mark 20%); the changes are 46% off; 2 of 2 go the right way. This missed our marks. A remanent value counts only the part of a film that is polar and switches."], "members": [{"member": "n = 0 (Hf32O62)", "r²SCAN+rVV10": 55.3, "r²SCAN": 53.2, "PBEsol": 55.8, "LDA": 58.3}, {"member": "n = 1 (Hf31SnO62)", "r²SCAN+rVV10": 50.2, "r²SCAN": 48.1, "PBEsol": 50.3, "LDA": 52.8}, {"member": "n = 2 (Hf30Sn2O62)", "r²SCAN+rVV10": 45.7, "r²SCAN": 43.5, "PBEsol": 45.8, "LDA": 48.4}], "agreement": {"margin": 0.3, "all methods": {"on_each_member's_sign": {"agree": 3, "disagree": 0}, "on_each_pair's_order": {"agree": 3, "disagree": 0}}, "r²SCAN against r²SCAN+rVV10": {"on_each_member's_sign": {"agree": 3, "disagree": 0}, "on_each_pair's_order": {"agree": 3, "disagree": 0}, "mean_difference": -2.13, "mean_absolute_difference_as_percent_of_the_mean_size": 4.2, "mean_absolute_difference_in_changes_between_members_as_percent_of_their_mean_size": 1.0}, "PBEsol against r²SCAN+rVV10": {"on_each_member's_sign": {"agree": 3, "disagree": 0}, "on_each_pair's_order": {"agree": 3, "disagree": 0}, "mean_difference": 0.233, "mean_absolute_difference_as_percent_of_the_mean_size": 0.5, "mean_absolute_difference_in_changes_between_members_as_percent_of_their_mean_size": 4.2}, "LDA against r²SCAN+rVV10": {"on_each_member's_sign": {"agree": 3, "disagree": 0}, "on_each_pair's_order": {"agree": 3, "disagree": 0}, "mean_difference": 2.77, "mean_absolute_difference_as_percent_of_the_mean_size": 5.5, "mean_absolute_difference_in_changes_between_members_as_percent_of_their_mean_size": 4.2}}}, {"quantity": "the polarisation that reverses across the cation planes, in μC/cm²", "methods_and_checks": ["DFT, from structures that the learned potential PET-MAD proposed. Each semilocal functional has its own relaxations, and any other method is a single point on those of r²SCAN+rVV10. The nearest checks against measurements follow, for r²SCAN+rVV10. The polarisation by the tetragonal route, against spontaneous ones inferred from Y-doped HfO2 films: 12% off on 3 values (mark 20%). This met our marks. That polarisation, against √3 times the remanent one of (111) HfO2 films with Ce, Y or Zr: 2.1 times as large on 5 values (mark 20%); the changes are 46% off; 2 of 2 go the right way. This missed our marks. A remanent value counts only the part of a film that is polar and switches."], "members": [{"member": "n = 0 (Hf32O62)", "r²SCAN+rVV10": 66.9, "r²SCAN": 68.3, "PBEsol": 66.5, "LDA": 66.0}, {"member": "n = 1 (Hf31SnO62)", "r²SCAN+rVV10": 69.5, "r²SCAN": 71.0, "PBEsol": 69.3, "LDA": 68.9}, {"member": "n = 2 (Hf30Sn2O62)", "r²SCAN+rVV10": 66.8, "r²SCAN": 68.4, "PBEsol": 66.4, "LDA": 65.9}], "agreement": {"margin": 0.3, "all methods": {"on_each_member's_sign": {"agree": 3, "disagree": 0}, "on_each_pair's_order": {"agree": 2, "disagree": 0, "too_close_to_tell": 1}}, "r²SCAN against r²SCAN+rVV10": {"on_each_member's_sign": {"agree": 3, "disagree": 0}, "on_each_pair's_order": {"agree": 2, "disagree": 0, "too_close_to_tell": 1}, "mean_difference": 1.5, "mean_absolute_difference_as_percent_of_the_mean_size": 2.2, "mean_absolute_difference_in_changes_between_members_as_percent_of_their_mean_size": 7.4}, "PBEsol against r²SCAN+rVV10": {"on_each_member's_sign": {"agree": 3, "disagree": 0}, "on_each_pair's_order": {"agree": 2, "disagree": 0, "too_close_to_tell": 1}, "mean_difference": -0.333, "mean_absolute_difference_as_percent_of_the_mean_size": 0.5, "mean_absolute_difference_in_changes_between_members_as_percent_of_their_mean_size": 7.4}, "LDA against r²SCAN+rVV10": {"on_each_member's_sign": {"agree": 3, "disagree": 0}, "on_each_pair's_order": {"agree": 2, "disagree": 0, "too_close_to_tell": 1}, "mean_difference": -0.8, "mean_absolute_difference_as_percent_of_the_mean_size": 1.2, "mean_absolute_difference_in_changes_between_members_as_percent_of_their_mean_size": 11.1}}}]}